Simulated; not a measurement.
{"formula": "Ga3AlO6", "space_group": "R-3", "property": "point defect", "of": {"defect": "O vacancy", "site": ["O", "18f", 0.0109, 0.6955, 0.1246]}, "method": {"name": "r²SCAN supercell at one k-point, searched from several starting structures in PBEsol, corrected for its size, and set against HSE06's band edges, with the energies of the states that are stable or nearly so from a larger supercell of 220 atoms", "program": "VASP 6.6.1, with our DFT code for the band edges and the permittivity, and pydefect 0.10.1 for the correction", "known_error": "Seven anion vacancies' levels were 0.6 eV from measured ones on average; formation energies were 0.5 eV off for Schottky and Frenkel pairs, nearly all in halides, and a like calculation of neutral oxygen vacancies was 0.8 eV off; those tests had no larger supercell."}, "notes": ["An element's sites are numbered in the order in which the structure lists them. HSE06 often makes so wide a gap too narrow, by a few tenths of an eV or, in the widest, by over 2 eV, so levels may lie further from one edge or both than is given, and one just inside the true gap may be missed. The edges' error also passes into the formation energies of charged states, and of those with a shallow or localised carrier.", "The remaining notes are on the crystal's structure and ground state.", "The gap in r²SCAN is typically 20 to 30% too narrow, by our tests."], "caution": "Some of these results are doubtful; see the notes after them.", "values": {"host_band_gap_eV": 5.28, "stable_charges": [2, 0], "further_charges_may_be_stable": true, "transition_levels": [{"charges": "+2/0", "above_valence_band_eV": 3.31, "below_conduction_band_eV": 1.96}], "formation_energy_with_fermi_level_at_valence_band_top_eV": {"+2": -4.29, "+1": -0.91, "0": 2.34}, "formation_energy_with_fermi_level_in_mid_gap_eV": 0.99, "growth_for_these_energies": {"favours_the_defect": "most", "chemical_potentials_from_elements_at_0_K_eV": {"O": -3.36}, "in_equilibrium_with": ["the phases into which the crystal would decompose, in its place", "solid Ga₂O₃ from the Materials Project", "solid GaO from our own calculations"]}, "opposite_growth": {"chemical_potentials_from_elements_at_0_K_eV": {"O": -1.1}, "in_equilibrium_with": ["the phases into which the crystal would decompose, in its place", "O₂ gas at 1000 K and 1 bar"], "adds_to_formation_energy_eV": 2.26}, "capture_of_a_carrier": {"charge_before": 0, "captures": "hole", "zero_phonon_line_eV": 3.26, "relaxation_energy_eV": 1.47, "mean_phonon_energy_meV": 47, "huang_rhys_factor": 31.2, "classical_barrier_to_nonradiative_capture_eV": 0.55, "emission_peak_if_radiative_eV": 1.79, "emission_width_at_300_K_eV": 0.73}}, "structure": {"cell": {"a": 4.929, "c": 26.675}, "sites": [["Ga", "6c", 0, 0, 0.0737], ["Ga", "6c", 0, 0, 0.1784], ["Ga", "6c", 0, 0, 0.3213], ["Al", "6c", 0, 0, 0.4258], ["O", "18f", 0.001, 0.2994, 0.3759], ["O", "18f", 0.0109, 0.6955, 0.1246]], "relaxed_in": "r²SCAN", "starting_structure": "an ordered model of a disordered alloy, made by putting other elements into a structure from the Materials Project or the Crystallography Open Database and relaxing it with the learned potential PET-OMat"}, "ground_state": {"method": "r²SCAN", "program": "our DFT code", "energy_above_hull_meV_per_atom": 21, "magnetic_order": "none"}, "notes_on_the_results": {"notes": ["Charges from +2 to 0 were calculated, in a supercell of 80 atoms whose images lie 9.9 Å apart. There, at one mean-value k-point, away from Γ, VASP relaxed 16 defect structures with PBEsol, and then, with r²SCAN, the best at each charge that the defect held. A relaxation stops, often at its first step in the second functional, once it is predicted to gain under 4 meV more in the first or 8 meV in the second, and that gain is counted. One that runs out of steps may have up to 50 meV left. The size correction (after Kumagai and Oba) uses a static permittivity of 11.5 to 16.3 by axis. Each of two sites of O had its own search through the charges. The numbers here are for the site O2, on which the defect costs least in r²SCAN, to within 0.1 eV, in mid-gap.", "Aligned by the mean electrostatic potential, HSE06's valence-band top lies 0.82 eV below r²SCAN's, and its conduction-band bottom 0.25 eV above r²SCAN's, whose gap is 4.21 eV with the supercell's settings. Unless it is said below, a deep level stays put while those edges move, so its depth changes by that edge's shift.", "With r²SCAN, VASP also relaxed the states that are stable or nearly so in a larger supercell, of 220 atoms whose images lie 13.0 Å apart, and corrected them likewise. That changed their energies by +0.04 eV at +2, −0.02 eV at +1 and −0.03 eV at 0. The results include those changes, while the structures, the relaxation that follows a capture and any other state's energy are the first cell's. Counting from the valence-band top, the first cell alone gave (+2/0) at 3.35 eV.", "The level (+2/0) takes more than one electron at once, but there the charge +1 lies 0.06 eV higher, so near that a negative U isn't shown.", "At a charge of +2, its nearest Al (at first 1.87 Å away) moves about 0.3 Å outwards, and its 3 nearest Ga (at first 1.92 to 2.10 Å away) move about 0.2 Å outwards. At a charge of 0, its nearest Al (at first 1.87 Å away) moves about 0.1 Å outwards, and its 3 nearest Ga (at first 1.92 to 2.10 Å away) move by up to 0.1 Å outwards and 0.5 Å inwards.", "These energies put the crystal 21 meV per atom above its competing phases of other formulas, which is within the functional's error, so it is taken as level with them, which narrows the chemical potentials' range or fixes them.", "At a charge of 0 the defect can capture a hole from the valence-band top, which frees 3.26 eV. The atoms then move, by 4.5 amu^½ Å in mass-weighted distance, and give 1.47 eV to phonons, so the emission peaks at 1.79 eV. Of that relaxation, 0.39 eV is the correction for the cell's size, mostly for the ions' polarisation beyond it. The motion and its forces are only those within the cell. By the forces that set off that motion, the phonons' mean energy is 47 meV, and so the Huang–Rhys factor is 31. That makes the band 0.62 eV wide at half its height in the cold, and 0.73 eV at 300 K. The two states' parabolas cross 0.55 eV up, which is the classical barrier to capture without light. Any error in HSE06's gap passes into these energies. This capture is at the level (+1/0), 3.26 eV above the valence-band top and 2.02 eV below the conduction-band bottom. That isn't among the levels above, since the state at a charge of +1 misses being stable by 0.06 eV where it comes nearest. In that state, with one unpaired electron, its nearest Al (at first 1.87 Å away) moves about 0.2 Å outwards, and its 3 nearest Ga (at first 1.92 to 2.10 Å away) move about 0.05 Å outwards. Stiff modes rule the phonons' mean energy, so the Huang–Rhys factor is a lower bound. The hole is taken from its band's edge, though by this method it first traps itself in this crystal, by 0.72 eV, which would lower the zero-phonon line by as much. In our tests in GaN, this method's emission peaks were 0.15 to 0.9 eV too low.", "No run was made at a negative charge, since the search stops where PBEsol shows no level of the defect's own for more electrons, so such a state isn't ruled out.", "The levels on the other site are only for information, and are from r²SCAN's energies in the first supercell, counted from HSE06's valence-band top. On O1 it costs 0.15 eV more in mid-gap, and has (+2/0) at 3.09 eV. Another site is within 0.1 eV of the cheapest somewhere in the gap, and its donor and deepest levels may differ from the reported site's by over 0.25 eV, so the real crystal may have both sites' levels.", "O₂ is taken as no richer than at 1000 K and 1 bar, and all else is at 0 K. With the Fermi level less than 2.14 eV above the valence-band top its energy is below zero, so it would form until it had pushed the Fermi level back."]}, "run_times": {"this_property": ["Our DFT code, r²SCAN single point (20 atoms, 50 k-points): 4 s on 4 vCPUs (AMD EPYC).", "Our DFT code, HSE06 single point with band energies (20 atoms, 32 k-points, bands at 2 k-points): 32 s on 16 vCPUs (AMD EPYC).", "Our DFT code, r²SCAN single point with band energies (20 atoms, 108 k-points, bands at 4 k-points): 10 s on 4 vCPUs (AMD EPYC).", "Our DFT code, r²SCAN DFPT Γ-point phonons, permittivity and Born charges with their ground state (20 atoms, 50 k-points, further k-points of its own for the field's response): 22 s on 16 vCPUs (AMD EPYC).", "pydefect, finite-size charge corrections, 22 runs: 2 to 4 s each on 4 vCPUs (AMD EPYC), summing to 66 s.", "Its runs, timed or not, include those on the perfect crystal, and any on an element, but not those behind its hull of competing phases."]}}